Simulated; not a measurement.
{"formula": "Cu2ZnO4", "space_group": "I4_1/amd", "property": "electronic permittivity and Born charges", "method": {"name": "HSE06 perturbation theory, with the ions held, on the structure from r²SCAN", "program": "dft", "known_error": "In our tests of HSE06 on 19 crystals without moments, the electronic permittivity was typically 2% from the measured one, and at worst 35% too low."}, "notes": ["The indices and the reflectance, at normal incidence, hold well below the gap and above the vibrations, and the polarisability is by Clausius and Mossotti's relation. A single permittivity is a mean over directions, and the single index and the reflectance follow from the mean electronic permittivity. The principal indices are listed lowest first, and the birefringence is their spread.", "Tensors have x along a and y in the plane of a and b, and a Born tensor is that of the atom at its site's listed position, with a row for each direction of the field.", "The structure's stability wasn't tested in HSE06.", "The remaining notes are on the crystal's structure and ground state.", "The gap of an oxide of Zn, Cd, In or tetravalent Sn in r²SCAN is often half the real one."], "caution": "Some of these results are doubtful; see the notes after them.", "structure": {"origin_choice": 2, "cell": {"a": 5.405, "c": 10.469}, "sites": [["Cu", "8c", 0, 0, 0], ["Zn", "4b", 0, 0.25, 0.375], ["O", "16h", 0, 0.0223, 0.7486]], "relaxed_in": "r²SCAN", "starting_structure": "a calculated one from the Materials Project"}, "values": {"electronic_permittivity": 5.68, "refractive_index": 2.38, "principal_refractive_indices": [1.818, 2.621, 2.621], "birefringence": 0.802, "reflectance_below_the_gap": 0.167, "electronic_polarisability_Å3_per_formula_unit": 11.1, "electronic_permittivity_tensor": [[6.87, 0, 0], [0, 6.87, 0], [0, 0, 3.31]], "born_charges_e": [{"site": "Cu", "mean": 2.24, "tensor": [[1.07, 0, 0], [0, 4.33, -0.12], [0, 0.12, 1.31]]}, {"site": "Zn", "mean": 2.44, "tensor": [[2.56, 0, 0], [0, 2.56, 0], [0, 0, 2.19]]}, {"site": "O", "mean": -1.73, "tensor": [[-2.46, 0, 0], [0, -1.52, -0.31], [0, -0.3, -1.2]]}]}, "ground_state": {"method": "r²SCAN", "program": "dft", "energy_above_hull_meV_per_atom": 36, "magnetic_order": "none"}, "notes_on_the_results": {"notes": ["Where the gap without exact exchange is narrow or closed, as it is here, HSE06's electronic permittivity can be far off.", "The remaining notes are on the crystal's structure and ground state.", "The crystal lies 36 meV per atom above another structure of this formula, one from the Materials Project in space group Fd-3m."]}, "run_times": {"this_property": ["HSE06 single point (14 atoms, 75 k-points): 21 s on 16 vCPUs (AMD EPYC).", "HSE06 DFPT permittivity and Born charges with their ground state (14 atoms, 75 k-points): 9.3 min on 16 vCPUs (AMD EPYC).", "Together these used 2.6 vCPU-hours."]}}